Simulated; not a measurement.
{"material": "amorphous B₀.₆Si₀.₄O₁.₇ on monolayer MoS₂", "family": "amorphous insulators on monolayer channels", "design": {"channel": "MoS2", "host": "B", "guest": "Si", "share": 0.4, "nitrogen": 0}, "what": "one periodic stack of amorphous B₀.₆Si₀.₄O₁.₇ and monolayer MoS₂, with two interfaces", "formula": "Mo12B30H8O89S24Si20", "method": "A stack is periodic, with one perfect trigonal prismatic sheet of 12 formula units between the two faces of a film of the insulator. The film was melted and quenched alone by the learned potential PET-MAD, with every mass set to 25 u, and four hydrogens on each face, which extra anions balance (two H₂O in an oxide). Restraints kept it within 21 Å, the anions apart, and each hydrogen on an anion near its face. That potential, with D3's dispersion, laid the sheet on the film and set the stack's height. Then r²SCAN+rVV10 relaxed its atoms for up to about eight steps at Γ, and r²SCAN at one other k-point lined up the sheet and the film's middle by the potentials at their atoms. The insulator's edges are medians over 6 cells of the glass alone, which PET-MAD quenched and r²SCAN relaxed. They are from PBE0 with 1/ε∞ of exact exchange, in one snapshot of PET-MAD's zero-point and 300 K vibrations. The sheet is cut from the 2H crystal, as r²SCAN+rVV10 relaxes that. Its edges are the free sheet's in HSE06, each moved as spin–orbit coupling moves r²SCAN's. The code is our DFT code, but for the crystal, the spin–orbit shifts and the glass's ε∞, which are VASP's. VASP is version 6.6.1, in our patched build r9 for the channel, and its unpatched build for the permittivity. Stacks and cells of the glass are tested by their structures, with limits of our own, and those that fail are left out of the means. A stack fails if its film flew apart in the melt, if its film is polarised, if it holds a molecule of N₂, or if it partly crystallised. A cell of the glass fails for either of the last two reasons, and also counts as partly crystallised if neighbouring cations' bond-order vectors q₆ overlap by over 0.5 on average. One with a bond between two anions is also run in r²SCAN on 2×2×2 k-points, and fails unless it has a gap of at least 0.5 eV there. Any that fail several tests are counted under only one. The method's own check against measurements was made without these tests. A film counts as polarised if its ions' formal charges, such as −2 for O, add up to a dipole of over 15 e Å, or if its potential varies by over 1 eV with depth. That potential is r²SCAN's at the atoms, less the bulk glass's, averaged over each of six layers 3 Å deep, and without the part that the two surfaces share in the median of this design's films.", "check_against_measurements": {"summary": "This method failed its check, against 20 barriers for holes by photoemission on MoS₂ and WS₂ of one or more layers. A change of insulator was 1.31 eV off (root mean square), where 0.5 was allowed and predicting no change gives 1.28. The values were 1.0 eV off, and the worst, one each of TiO₂ and ZnO, 2.5 eV. Three changes of channel on silica were 0.95 eV off, against 0.57. Six conduction edges by internal photoemission were from 0.4 eV too low to 1.4 eV too high. These figures are from before hydrogen was tethered to the anions in the melt. The channel's gap, which the barrier for electrons subtracts, is unchecked, as are the density, the permittivity and the bonds.", "properties": {}}, "caveats": ["A stack has a gap if r²SCAN gives it over 0.3 eV at its one k-point. The others are averaged in, and the mean is unsound if they are the majority.", "By our own rule, a cell is partly crystallised if its cations' strongest Bragg peak is over half a perfect crystal's. Glassy ones have 0.15 to 0.4 of it, and some lie between.", "The hybrid's gaps of these glasses can miss those of real films by about 2 eV either way. Silica's is 9.9 eV against a measured 8.9 (Afanas'ev and Stesmans, 2000).", "The quick quench leaves defects in some films, such as molecules of water, or silicon with under four anions."], "caution": "Some of these results are doubtful; see the notes after them.", "this_stack": {"electron_barrier_ev": 3.41, "hole_barrier_ev": 4.991, "r2scan_gap_at_one_k_point_ev": 2.127}, "mean_of_all_stacks": {"electron_barrier_ev": 3.651, "hole_barrier_ev": 4.749, "percent_with_a_gap": 100.0}, "stacks_in_the_mean": "10 of 16", "partly_crystallised": false, "strongest_bragg_peak_of_the_cations": 0.216, "closest_pair_across_without_hydrogen": {"atoms": "S–O", "angstrom": 3.11}, "hydrogens_on_no_anion": 0, "oxygens_with_two_or_more_hydrogens": 0, "silicons_with_under_four_anions": 0, "quench_ps": 13.8, "structure_from_learned_potential": {"lattice_angstrom": [[11.0, 0.0, 0.0], [-5.5, 9.526, 0.0], [0.0, 0.0, 29.152]], "sites_fractional": [["Mo", 0.1518, 0.654, 0.0475], ["S", 0.8176, 0.3212, 0.995], ["S", 0.8191, 0.3215, 0.1016], ["Mo", 0.3189, 0.9875, 0.0484], ["S", 0.9845, 0.6538, 0.9946], ["S", 0.9856, 0.6546, 0.1011], ["Mo", 0.1509, 0.1542, 0.048], ["S", 0.8184, 0.8213, 0.9945], ["S", 0.8187, 0.8218, 0.1013], ["Mo", 0.3176, 0.4867, 0.0475], ["S", 0.9849, 0.1537, 0.9944], ["S", 0.9842, 0.1537, 0.1012], ["Mo", 0.4856, 0.8215, 0.0479], ["S", 0.1513, 0.4869, 0.9941], ["S", 0.1513, 0.4874, 0.1007], ["Mo", 0.4851, 0.3208, 0.048], ["S", 0.1531, 0.9889, 0.9953], ["S", 0.1511, 0.9878, 0.1014], ["Mo", 0.6523, 0.6545, 0.0478], ["S", 0.3182, 0.3201, 0.9945], ["S", 0.3175, 0.3207, 0.1012], ["Mo", 0.8184, 0.9877, 0.0479], ["S", 0.4854, 0.6545, 0.9946], ["S", 0.4843, 0.6542, 0.1005], ["Mo", 0.6519, 0.1543, 0.0483], ["S", 0.3197, 0.8218, 0.9948], ["S", 0.3183, 0.8196, 0.101], ["Mo", 0.8186, 0.4874, 0.0481], ["S", 0.4851, 0.1541, 0.9948], ["S", 0.4851, 0.1548, 0.1017], ["Mo", 0.9849, 0.821, 0.0479], ["S", 0.6521, 0.4874, 0.9946], ["S", 0.6524, 0.4881, 0.1013], ["Mo", 0.9845, 0.3202, 0.0477], ["S", 0.652, 0.9881, 0.9947], ["S", 0.6521, 0.9875, 0.1013], ["B", 0.93, 0.4618, 0.3158], ["Si", 0.78, 0.5832, 0.8115], ["O", 0.141, 0.7526, 0.7061], ["O", 0.1219, 0.3414, 0.7331], ["O", 0.6765, 0.5271, 0.7], ["O", 0.9555, 0.3541, 0.3108], ["B", 0.7955, 0.6513, 0.5249], ["O", 0.7071, 0.9214, 0.4473], ["O", 0.6236, 0.6615, 0.1987], ["O", 0.8072, 0.4545, 0.8037], ["B", 0.9991, 0.1785, 0.534], ["O", 0.341, 0.9233, 0.6661], ["O", 0.6724, 0.7793, 0.6134], ["O", 0.8356, 0.4516, 0.3482], ["Si", 0.1258, 0.172, 0.8296], ["O", 0.4255, 0.5731, 0.8217], ["Si", 0.7193, 0.4618, 0.4492], ["Si", 0.8185, 0.8513, 0.6424], ["B", 0.3599, 0.6336, 0.8435], ["O", 0.8677, 0.665, 0.857], ["O", 0.5806, 0.073, 0.6113], ["O", 0.7758, 0.0396, 0.8732], ["B", 0.7882, 0.5421, 0.3593], ["Si", 0.9372, 0.1773, 0.6283], ["Si", 0.7955, 0.1971, 0.8721], ["O", 0.8953, 0.637, 0.5486], ["O", 0.32, 0.9479, 0.5653], ["B", 0.1657, 0.4319, 0.2077], ["O", 0.9932, 0.5774, 0.2883], ["B", 0.0664, 0.3492, 0.7736], ["O", 0.8294, 0.6906, 0.7682], ["O", 0.9038, 0.0665, 0.508], ["O", 0.3849, 0.1627, 0.6293], ["O", 0.492, 0.4133, 0.2068], ["O", 0.0314, 0.206, 0.2791], ["O", 0.3288, 0.9625, 0.1903], ["B", 0.1054, 0.382, 0.6899], ["O", 0.4892, 0.7457, 0.3918], ["O", 0.5667, 0.3291, 0.4605], ["B", 0.8841, 0.3304, 0.4443], ["O", 0.3859, 0.1621, 0.8001], ["O", 0.2285, 0.8919, 0.8121], ["O", 0.105, 0.2938, 0.3521], ["Si", 0.714, 0.6685, 0.7289], ["B", 0.538, 0.586, 0.7988], ["O", 0.595, 0.1726, 0.6793], ["O", 0.3788, 0.9923, 0.2796], ["O", 0.4783, 0.2312, 0.8752], ["O", 0.2651, 0.7165, 0.2693], ["O", 0.8929, 0.5278, 0.6955], ["Si", 0.0547, 0.6089, 0.6765], ["O", 0.0999, 0.2882, 0.2024], ["O", 0.0905, 0.496, 0.2191], ["O", 0.645, 0.7401, 0.2982], ["Si", 0.8418, 0.071, 0.4581], ["B", 0.4543, 0.6162, 0.5146], ["O", 0.0125, 0.0883, 0.8702], ["O", 0.799, 0.194, 0.458], ["B", 0.6026, 0.5417, 0.2193], ["O", 0.0217, 0.8525, 0.9015], ["Si", 0.3856, 0.0709, 0.2324], ["O", 0.3754, 0.7602, 0.8291], ["O", 0.7728, 0.5267, 0.6274], ["O", 0.2109, 0.7683, 0.8916], ["O", 0.8223, 0.8538, 0.8684], ["O", 0.1593, 0.1174, 0.5916], ["O", 0.9328, 0.3137, 0.8997], ["Si", 0.7607, 0.6931, 0.2868], ["O", 0.7464, 0.5871, 0.4839], ["B", 0.8669, 0.3732, 0.7999], ["Si", 0.5405, 0.8231, 0.4429], ["Si", 0.1094, 0.6298, 0.2477], ["Si", 0.4586, 0.0715, 0.6453], ["Si", 0.3855, 0.8538, 0.2952], ["O", 0.0121, 0.3727, 0.4241], ["O", 0.0767, 0.2893, 0.6553], ["B", 0.3842, 0.2177, 0.8424], ["B", 0.878, 0.9389, 0.2442], ["O", 0.2223, 0.3176, 0.4317], ["O", 0.4758, 0.1254, 0.5058], ["Si", 0.2438, 0.0229, 0.7818], ["B", 0.4602, 0.2323, 0.4859], ["O", 0.5032, 0.6377, 0.5585], ["O", 0.5742, 0.6459, 0.756], ["O", 0.8448, 0.4276, 0.452], ["B", 0.2669, 0.1331, 0.6091], ["O", 0.5371, 0.8768, 0.282], ["O", 0.452, 0.904, 0.428], ["O", 0.3378, 0.2303, 0.4936], ["O", 0.4485, 0.0009, 0.8686], ["B", 0.4557, 0.2811, 0.2208], ["O", 0.3756, 0.4854, 0.4978], ["B", 0.5277, 0.1393, 0.8795], ["B", 0.0313, 0.2877, 0.3138], ["O", 0.4836, 0.7296, 0.4879], ["O", 0.9841, 0.0453, 0.22], ["B", 0.2437, 0.8877, 0.7004], ["B", 0.676, 0.1558, 0.6457], ["O", 0.3061, 0.5114, 0.2009], ["B", 0.8696, 0.9949, 0.8705], ["O", 0.8151, 0.2086, 0.6471], ["Si", 0.076, 0.2747, 0.4064], ["O", 0.9248, 0.8007, 0.6229], ["O", 0.9913, 0.4184, 0.7771], ["O", 0.1179, 0.0578, 0.7922], ["O", 0.7614, 0.949, 0.2539], ["O", 0.2769, 0.562, 0.88], ["O", 0.1248, 0.5127, 0.6827], ["B", 0.9025, 0.7915, 0.8751], ["O", 0.9555, 0.2049, 0.5742], ["B", 0.6458, 0.8531, 0.2782], ["O", 0.6884, 0.5525, 0.2548], ["O", 0.8885, 0.8241, 0.2582], ["B", 0.7772, 0.5202, 0.6745], ["O", 0.2525, 0.9925, 0.7284], ["O", 0.8914, 0.0184, 0.6416], ["O", 0.3214, 0.1811, 0.2344], ["Si", 0.9142, 0.6566, 0.6037], ["B", 0.6402, 0.7174, 0.5715], ["B", 0.4272, 0.8292, 0.3872], ["O", 0.0478, 0.6473, 0.6228], ["O", 0.6133, 0.5295, 0.8188], ["O", 0.3601, 0.8398, 0.35], ["O", 0.7451, 0.7323, 0.5424], ["B", 0.0377, 0.1826, 0.2336], ["O", 0.128, 0.2724, 0.5168], ["O", 0.0854, 0.2857, 0.8112], ["Si", 0.2649, 0.3259, 0.4852], ["O", 0.7772, 0.8022, 0.6954], ["O", 0.8014, 0.241, 0.8187], ["O", 0.96, 0.1125, 0.4184], ["O", 0.5371, 0.2169, 0.2199], ["Si", 0.3154, 0.8568, 0.8498], ["O", 0.2804, 0.2474, 0.8532], ["O", 0.8134, 0.6547, 0.3327], ["O", 0.7141, 0.5192, 0.3986], ["B", 0.3935, 0.032, 0.5359], ["O", 0.0809, 0.733, 0.2146], ["O", 0.6604, 0.1902, 0.8965], ["H", 0.3492, 0.4535, 0.1974], ["H", 0.0177, 0.7635, 0.2262], ["H", 0.5536, 0.6504, 0.1765], ["H", 0.238, 0.8772, 0.1946], ["H", 0.2347, 0.613, 0.8936], ["H", 0.0495, 0.9464, 0.9115], ["H", 0.1359, 0.7884, 0.899], ["H", 0.0237, 0.3438, 0.8862]]}, "structure_after_r2scan": {"lattice_angstrom": [[11.0, 0.0, 0.0], [-5.5, 9.526, 0.0], [0.0, 0.0, 29.152]], "sites_fractional": [["Mo", 0.1554, 0.6621, 0.0448], ["S", 0.8209, 0.3288, 0.9919], ["S", 0.8221, 0.3292, 0.099], ["Mo", 0.3219, 0.9953, 0.0453], ["S", 0.9882, 0.6613, 0.9915], ["S", 0.989, 0.6626, 0.0985], ["Mo", 0.1551, 0.1626, 0.0452], ["S", 0.8222, 0.8294, 0.9912], ["S", 0.8223, 0.8288, 0.0984], ["Mo", 0.3213, 0.4951, 0.0448], ["S", 0.9886, 0.1621, 0.9915], ["S", 0.988, 0.1622, 0.0987], ["Mo", 0.4888, 0.8292, 0.045], ["S", 0.1546, 0.495, 0.9911], ["S", 0.1544, 0.4952, 0.0982], ["Mo", 0.4883, 0.3289, 0.045], ["S", 0.1561, 0.9968, 0.9917], ["S", 0.1547, 0.9954, 0.0986], ["Mo", 0.6556, 0.6622, 0.0446], ["S", 0.3215, 0.3286, 0.9913], ["S", 0.3216, 0.329, 0.0986], ["Mo", 0.822, 0.9956, 0.045], ["S", 0.4882, 0.6622, 0.9912], ["S", 0.4888, 0.662, 0.098], ["Mo", 0.6552, 0.1624, 0.0454], ["S", 0.3227, 0.8295, 0.9915], ["S", 0.3218, 0.828, 0.0984], ["Mo", 0.8218, 0.4954, 0.0451], ["S", 0.4886, 0.1617, 0.9918], ["S", 0.4878, 0.1621, 0.0987], ["Mo", 0.9887, 0.8289, 0.0448], ["S", 0.6552, 0.4949, 0.9912], ["S", 0.6555, 0.4958, 0.0984], ["Mo", 0.9878, 0.3286, 0.0449], ["S", 0.6555, 0.9962, 0.9916], ["S", 0.6553, 0.9953, 0.0988], ["B", 0.9307, 0.4622, 0.3219], ["Si", 0.7712, 0.5557, 0.8134], ["O", 0.1391, 0.7501, 0.7062], ["O", 0.1087, 0.3192, 0.727], ["O", 0.6689, 0.5117, 0.7011], ["O", 0.9437, 0.3467, 0.3147], ["B", 0.8029, 0.6726, 0.5279], ["O", 0.7205, 0.9283, 0.4498], ["O", 0.6418, 0.677, 0.196], ["O", 0.8026, 0.4307, 0.8038], ["B", 0.9954, 0.1632, 0.5394], ["O", 0.319, 0.9137, 0.6572], ["O", 0.6853, 0.8079, 0.6168], ["O", 0.8273, 0.451, 0.3507], ["Si", 0.1201, 0.1452, 0.8267], ["O", 0.4101, 0.5338, 0.825], ["Si", 0.708, 0.4806, 0.4533], ["Si", 0.8199, 0.8515, 0.6502], ["B", 0.3341, 0.5933, 0.8396], ["O", 0.8598, 0.6386, 0.8585], ["O", 0.567, 0.0503, 0.6069], ["O", 0.768, 0.0144, 0.8722], ["B", 0.7886, 0.5484, 0.3612], ["Si", 0.922, 0.1587, 0.6319], ["Si", 0.789, 0.1723, 0.8705], ["O", 0.8953, 0.6468, 0.5516], ["O", 0.3227, 0.9402, 0.542], ["B", 0.1844, 0.4486, 0.2135], ["O", 0.0177, 0.5873, 0.3011], ["B", 0.0561, 0.3207, 0.7692], ["O", 0.8182, 0.6667, 0.7709], ["O", 0.9333, 0.0667, 0.5047], ["O", 0.369, 0.1409, 0.612], ["O", 0.5058, 0.4281, 0.2032], ["O", 0.0738, 0.2394, 0.2899], ["O", 0.3167, 0.9697, 0.19], ["B", 0.0976, 0.3776, 0.6868], ["O", 0.5184, 0.7831, 0.3864], ["O", 0.5415, 0.3766, 0.4622], ["B", 0.8601, 0.3286, 0.4542], ["O", 0.3889, 0.1455, 0.8011], ["O", 0.241, 0.8717, 0.8074], ["O", 0.122, 0.3494, 0.3613], ["Si", 0.7024, 0.6477, 0.7325], ["B", 0.5251, 0.5531, 0.8019], ["O", 0.5711, 0.1635, 0.6712], ["O", 0.3977, 0.0144, 0.2772], ["O", 0.463, 0.1986, 0.8783], ["O", 0.2844, 0.737, 0.2774], ["O", 0.8901, 0.5219, 0.6963], ["Si", 0.0521, 0.6049, 0.6775], ["O", 0.1223, 0.3046, 0.2111], ["O", 0.1115, 0.5091, 0.2306], ["O", 0.649, 0.7479, 0.2969], ["Si", 0.8529, 0.08, 0.4607], ["B", 0.4608, 0.6335, 0.5172], ["O", 0.0039, 0.0631, 0.8662], ["O", 0.8002, 0.1932, 0.4703], ["B", 0.6153, 0.5556, 0.2164], ["O", 0.0226, 0.8346, 0.8978], ["Si", 0.3903, 0.0843, 0.2296], ["O", 0.376, 0.7318, 0.8302], ["O", 0.7684, 0.52, 0.6283], ["O", 0.2002, 0.7395, 0.8869], ["O", 0.8155, 0.8284, 0.8677], ["O", 0.1273, 0.0682, 0.5812], ["O", 0.9274, 0.2906, 0.8966], ["Si", 0.7643, 0.6996, 0.2871], ["O", 0.7548, 0.6145, 0.4861], ["B", 0.8588, 0.3462, 0.7987], ["Si", 0.5557, 0.8287, 0.4411], ["Si", 0.1264, 0.6425, 0.2582], ["Si", 0.442, 0.058, 0.6361], ["Si", 0.4076, 0.8829, 0.2978], ["O", 0.9843, 0.3888, 0.4303], ["O", 0.0623, 0.2987, 0.6479], ["B", 0.3775, 0.1936, 0.8439], ["B", 0.9011, 0.958, 0.2531], ["O", 0.2075, 0.3627, 0.4461], ["O", 0.4702, 0.1506, 0.4916], ["Si", 0.2524, 0.0062, 0.7807], ["B", 0.443, 0.2596, 0.483], ["O", 0.5228, 0.7021, 0.557], ["O", 0.5612, 0.6187, 0.7598], ["O", 0.797, 0.4049, 0.4633], ["B", 0.2435, 0.0982, 0.5952], ["O", 0.5581, 0.9021, 0.2855], ["O", 0.4653, 0.912, 0.4333], ["O", 0.3177, 0.2425, 0.4967], ["O", 0.4455, 0.9738, 0.8691], ["B", 0.466, 0.2951, 0.2169], ["O", 0.3684, 0.4939, 0.5194], ["B", 0.5205, 0.1126, 0.8803], ["B", 0.0463, 0.3131, 0.321], ["O", 0.4865, 0.701, 0.4761], ["O", 0.0153, 0.0664, 0.2333], ["B", 0.2416, 0.8831, 0.697], ["B", 0.6564, 0.1355, 0.6423], ["O", 0.3177, 0.5308, 0.1983], ["B", 0.8617, 0.9697, 0.8686], ["O", 0.7922, 0.1797, 0.6491], ["Si", 0.0716, 0.312, 0.4136], ["O", 0.9193, 0.7934, 0.6302], ["O", 0.9807, 0.3891, 0.7747], ["O", 0.1199, 0.0305, 0.7909], ["O", 0.7875, 0.9734, 0.2631], ["O", 0.2154, 0.5091, 0.8645], ["O", 0.1261, 0.513, 0.6853], ["B", 0.8979, 0.7687, 0.8744], ["O", 0.9163, 0.1453, 0.5773], ["B", 0.6628, 0.8722, 0.282], ["O", 0.6962, 0.5636, 0.2534], ["O", 0.9, 0.8339, 0.2627], ["B", 0.7726, 0.5111, 0.6755], ["O", 0.2704, 0.9907, 0.7265], ["O", 0.9072, 0.0197, 0.6559], ["O", 0.3353, 0.201, 0.2353], ["Si", 0.9099, 0.6546, 0.6068], ["B", 0.6555, 0.7563, 0.5733], ["B", 0.4512, 0.8628, 0.3881], ["O", 0.0437, 0.6425, 0.6238], ["O", 0.6035, 0.4983, 0.8207], ["O", 0.3899, 0.8904, 0.353], ["O", 0.7586, 0.7569, 0.5468], ["B", 0.0688, 0.2055, 0.2444], ["O", 0.1199, 0.2846, 0.5322], ["O", 0.0788, 0.2532, 0.8043], ["Si", 0.252, 0.3472, 0.4977], ["O", 0.7622, 0.7851, 0.7005], ["O", 0.7921, 0.2132, 0.8168], ["O", 0.9629, 0.1432, 0.418], ["O", 0.5395, 0.2234, 0.2118], ["Si", 0.316, 0.8317, 0.8483], ["O", 0.2717, 0.2223, 0.8523], ["O", 0.8123, 0.6565, 0.3329], ["O", 0.7232, 0.5376, 0.4017], ["B", 0.3923, 0.038, 0.5161], ["O", 0.0872, 0.7376, 0.2253], ["O", 0.6559, 0.1694, 0.8949], ["H", 0.3598, 0.4742, 0.1907], ["H", 0.0245, 0.7694, 0.2364], ["H", 0.5781, 0.6687, 0.1716], ["H", 0.2316, 0.8816, 0.1975], ["H", 0.1769, 0.5649, 0.877], ["H", 0.0513, 0.9279, 0.9087], ["H", 0.1307, 0.7669, 0.8949], ["H", 0.0201, 0.3251, 0.8838]]}, "definitions": "The barrier for holes is the channel's valence edge less the insulator's, and that for electrons is the insulator's conduction edge less the channel's. By our own rule, the glass's valence edge passes over one filled level for every 20 anions, which in oxides usually puts it 0.2 to 0.7 eV under the highest, and with nitrogen can put it further. Its conduction edge passes over up to as many empty levels that are spread over fewer than ten atoms.", "notes_on_the_results": {"caveats": ["The barriers rest on the dipoles of the film's faces, which the potential and the assumed amount of hydrogen set, and the standard errors leave that out. The potential feels no long-range field, and nothing keeps a film unpolarised. So a stack's barriers are for the film's middle, between faces whose own can differ by up to 1 eV in the stacks that count. An insulator that is grown on a sheet may meet it quite differently, and its screening of the sheet's gap isn't included."]}, "run_times": ["r²SCAN and HSE06 on the channel in our DFT code, 2 runs (3 to 12 atoms): 8 to 30 s each on 16 vCPUs (AMD EPYC, Intel Xeon).", "melt, quench and vibrations of the glass with PET-MAD, 6 runs (127 atoms): 986 to 2,256 s each on 4 vCPUs (AMD EPYC, Intel Xeon).", "r²SCAN relaxation of the glass in our DFT code, 6 runs (127 atoms): 187 to 671 s each on 16 vCPUs (AMD EPYC).", "levels of the glass in our DFT code, once with HSE06 and twice with dielectric-dependent PBE0, 6 runs (127 atoms): 265 to 367 s each on 16 vCPUs (AMD EPYC, Intel Xeon).", "melt and quench of the film with PET-MAD, 16 runs (147 atoms): 2,147 to 4,354 s each on 4 vCPUs (AMD EPYC).", "relaxation of the sheet on the film with PET-MAD and D3, 16 runs (183 atoms): 515 to 844 s each on 4 vCPUs (AMD EPYC).", "r²SCAN+rVV10 relaxation of the stack in our DFT code, 16 runs (183 atoms): 61 to 147 s each on 16 vCPUs (AMD EPYC, Intel Xeon)."]}